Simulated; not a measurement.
{"formula": "K2ZnCr4O14·2H2O", "space_group": "P-1", "property": "Seebeck coefficient against doping and temperature", "of": {"carriers": "electrons"}, "method": {"name": "Boltzmann equation at a constant relaxation time, on r²SCAN's bands with spin–orbit coupling", "program": "The DFT code and BoltzTraP2 26.3.1", "known_error": "In our only tests with gaps over 1 eV in r²SCAN, on three oxides and TiCoSb, whose gaps reach 2.2 eV, it fell short of all 14 measured coefficients, typically by a third."}, "notes": ["BoltzTraP2 interpolated the bands from 76 k-points that symmetry leaves distinct, and misses further points near the edges by about 2 meV.", "Each mass is that of one parabolic band with as many electrons and the same conductivity or Seebeck coefficient.", "The values without an axis are for grains of all orientations side by side. In so low a symmetry the axes are the conductivity's principal ones, which are found anew at each doping and temperature.", "While one sign of carrier conducts, the coefficient depends on how the relaxation time changes with energy, and not on its length. The second set of values has scattering in proportion to the density of states, which in doped crystals missed measurements by more, nearly always falling short, and sometimes had the wrong sign.", "Doping only moves the Fermi level in the static crystal's bands, which is crude at 10²¹ per cm³. Phonon drag and polarons are left out, and whether the crystal can be so doped or so heated isn't calculated.", "The remaining notes are on the crystal's structure and ground state.", "In a chromate or an alkali metal's vanadate, the gap in r²SCAN can be too wide, as four were by 15 to 23% in our tests."], "caution": "Some of these results are doubtful; see the notes after them.", "values": {"net_doping_per_cm3": [1e+18, 1e+19, 1e+20, 1e+21], "seebeck_coefficient_microvolt_per_K": {"300 K": [-701, -502, -304, -109], "600 K": [-778, -580, -381, -185], "900 K": [-822, -624, -426, -228]}, "seebeck_coefficient_with_scattering_by_density_of_states_microvolt_per_K": {"300 K": [-668, -470, -271, -70], "600 K": [-743, -544, -346, -146], "900 K": [-789, -591, -392, -193]}, "seebeck_coefficient_by_axis_microvolt_per_K": {"best conducting": {"300 K": [-694, -496, -299, -115], "600 K": [-779, -581, -383, -186], "900 K": [-820, -622, -424, -226]}, "second": {"300 K": [-702, -504, -303, -95], "600 K": [-767, -568, -370, -173], "900 K": [-813, -615, -416, -219]}, "third": {"300 K": [-784, -586, -390, -201], "600 K": [-855, -656, -458, -261], "900 K": [-887, -688, -490, -292]}}, "conductivity_over_relaxation_time_1e18_per_ohm_m_s": {"300 K": [0.0029, 0.029, 0.28, 2.1], "600 K": [0.0011, 0.011, 0.11, 0.95], "900 K": [0.00065, 0.0065, 0.064, 0.58]}, "conductivity_over_relaxation_time_by_axis_1e18_per_ohm_m_s": {"best conducting": {"300 K": [0.0043, 0.043, 0.41, 3.1], "600 K": [0.0017, 0.017, 0.17, 1.4], "900 K": [0.00097, 0.0097, 0.096, 0.86]}, "second": {"300 K": [0.0042, 0.042, 0.41, 2.9], "600 K": [0.0015, 0.015, 0.15, 1.2], "900 K": [0.00083, 0.0083, 0.082, 0.73]}, "third": {"300 K": [0.00025, 0.0025, 0.025, 0.25], "600 K": [0.00019, 0.0019, 0.019, 0.18], "900 K": [0.00015, 0.0015, 0.015, 0.14]}}, "fermi_level_above_the_conduction_band_bottom_eV": {"300 K": [-0.17, -0.11, -0.05, 0.03], "600 K": [-0.4, -0.28, -0.16, -0.03], "900 K": [-0.65, -0.47, -0.29, -0.11]}, "conductivity_mass_in_electron_masses": {"300 K": [9.7, 9.7, 10, 14], "600 K": [25, 25, 25, 30], "900 K": [43, 44, 44, 49]}, "seebeck_mass_in_electron_masses": {"300 K": [5.0, 5.0, 4.9, 4.0], "600 K": [4.5, 4.5, 4.5, 4.2], "900 K": [4.3, 4.3, 4.2, 4.1]}, "highest_power_factor_over_relaxation_time_1e10_W_per_m_K2_s": {"300 K": 3.5, "600 K": 3.3, "900 K": 3.0}, "doping_at_that_power_factor_per_cm3": {"300 K": 4e+20, "600 K": 9e+20, "900 K": 1e+21}, "seebeck_coefficient_at_that_power_factor_microvolt_per_K": {"300 K": -192, "600 K": -198, "900 K": -228}, "gap_of_these_bands_eV": 2.89}, "structure": {"cell": {"a": 6.731, "b": 7.709, "c": 7.868, "alpha": 88.41, "beta": 80.95, "gamma": 64.11}, "sites": [["K", "2i", 0.2953, 0.2568, 0.3266], ["Zn", "1a", 0, 0, 0], ["Cr", "2i", 0.2552, 0.7972, 0.3388], ["Cr", "2i", 0.2776, 0.4964, 0.8408], ["O", "2i", 0.0291, 0.788, 0.4264], ["O", "2i", 0.151, 0.478, 0.6924], ["O", "2i", 0.166, 0.7132, 0.9259], ["O", "2i", 0.2045, 0.9516, 0.1863], ["O", "2i", 0.2426, 0.0475, 0.8323], ["O", "2i", 0.2815, 0.3407, 0.9831], ["O", "2i", 0.37, 0.8565, 0.4748], ["O", "2i", 0.4418, 0.5628, 0.2516], ["H", "2i", 0.1813, 0.0995, 0.7276], ["H", "2i", 0.2595, 0.1525, 0.8872]], "relaxed_in": "r²SCAN", "starting_structure": "a measured one from the Crystallography Open Database"}, "ground_state": {"method": "r²SCAN", "program": "dft", "energy_above_hull_meV_per_atom": 0, "magnetic_order": "none"}, "notes_on_the_results": {"notes": ["The electrons are so heavy that they may hop rather than move in bands, which the calculation assumes.", "The bands have a gap of 2.89 eV, against a gap of 2.89 eV without spin–orbit coupling.", "Within 0.3 eV of their bottom, the conduction bands have minima at the zone-boundary point k = (0, 0, 0.5) (one valley), at a point near k = (0.23, 0.23, 0.38) (one valley, 0.10 eV higher), at the zone-boundary point k = (0, 0.5, −0.5) (one valley, 0.14 eV higher), at the zone-boundary point k = (0, 0, 0.5) (one valley, 0.19 eV higher) and further off at other points. Here k is in the reciprocal axes of the conventional cell. Valleys with a barrier of under 15 meV between them count as one.", "The highest power factor is sought among the dopings of 10¹⁷ to 10²¹ per cm³ that give the coefficient the carriers' own sign, and leave the Fermi level within 0.5 eV of the gap. At 900 K it is still rising at one of those limits."]}, "run_times": {"this_property": ["r²SCAN+SOC single point with band energies, 2 runs (27 atoms, 36 k-points): 36 s (bands at 54 k-points) and 46 s (bands at 62 k-points) on 16 vCPUs (AMD EPYC).", "BoltzTraP2, band interpolation and Boltzmann transport (27 atoms, 21 bands, 76 irreducible k-points): 4 s on 4 vCPUs (Intel Xeon).", "BoltzTraP2, band interpolation and search for valleys (27 atoms, 21 bands, 76 irreducible k-points): 2 s on 4 vCPUs (Intel Xeon).", "Together these used 22 vCPU-minutes."]}}